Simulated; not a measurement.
{"formula": "Cs4RbKAs2", "space_group": "P-6m2", "property": "refractive index and optical absorption", "method": {"name": "r²SCAN+rVV10 by independent particles, moved to HSE06's gap, without excitons, local fields, phonons or spin–orbit coupling", "program": "dft", "known_error": "In our tests on 54 crystals with direct gaps over 1.2 eV, it missed the refractive index measured below the gap by 3% on average, while Abbe numbers were about a quarter too high, and absorption near the edge was often only half the measured."}, "caution": "The crystal's structure or ground state is in some doubt; see the notes after the results.", "structure": {"cell": {"a": 5.971, "c": 11.353}, "sites": [["Cs", "2g", 0, 0, 0.3334], ["Cs", "2h", "1/3", "2/3", 0.1664], ["Rb", "1e", "2/3", "1/3", 0], ["K", "1f", "2/3", "1/3", 0.5], ["As", "1a", 0, 0, 0], ["As", "1d", "1/3", "2/3", 0.5]], "relaxed_in": "r²SCAN+rVV10", "starting_structure": "a calculated one from the Open Quantum Materials Database"}, "values": {"refractive_index_at_long_wavelengths": 2.66, "electronic_permittivity": 7.07, "refractive_index_at_589_nm": 2.21, "refractive_index_at_589_nm_by_polarisation": {"across c": 2.1, "along c": 2.45}, "birefringence_at_long_wavelengths": 0.047, "birefringence_at_589_nm": 0.358, "abbe_number": null, "onset_of_direct_absorption_at_1_per_μm_eV": 0.97, "onset_above_band_gap_eV": 0.41, "onset_of_direct_absorption_at_10_per_μm_eV": 1.47, "direct_absorption_at_589_nm_per_μm": 50, "efficiency_of_an_ideal_solar_cell_0.5_μm_thick_by_direct_absorption_percent": 12.4}, "ground_state": {"method": "r²SCAN+rVV10", "program": "dft", "energy_above_hull_meV_per_atom": 1, "magnetic_order": "none"}, "notes_on_the_results": {"notes": ["Every transition is moved up by 0.30 eV, which makes the least direct gap 0.82 eV, as in HSE06. The band gap in HSE06 is 0.55 eV, and without phonons nothing is absorbed between the two.", "The transition across r²SCAN+rVV10's least direct gap, at Γ, is weak: its Kane energy 2|p|²/m is 0.78 eV, as a mean over polarisations (0.00 across c and 2.4 along c). That is summed over the 3 transitions within about 0.03 eV of the lowest. The first transition at that point whose mean Kane energy is 1 eV or more lies 0.38 eV higher.", "Some polarisation reaches 1 per μm at 0.86 eV, and at 1.21 eV all of them do, a spread of 0.35 eV. By axis, it is first reached at 1.21 eV across c and 0.86 eV along c.", "Up to 8 eV, the mean ε₂, smoothed by 0.1 eV, has peaks of 9.7 at 2.0 eV, 7.0 at 3.2 eV and 8.2 at 3.8 eV.", "Light of 589 nm lies above the direct gap, so the index there is the real part of a complex one, which we haven't tested and which can change fast with the wavelength. The mean index doesn't rise from 656 nm to 486, where it is 3.35 and 1.75, so it has no Abbe number.", "Sunlight (AM1.5G) offers 64.7 mA/cm² above the band gap of 0.55 eV, of which a film 500 nm thick on a mirror, with no reflection at its front, absorbs 47.7 by direct transitions. With only the radiative loss of a perfect absorber with that gap, a film's efficiency would be 12.4%.", "The onsets share the error of HSE06's gap. In our tests on 27 semiconductors to which it gave under 1 eV, HSE06 missed the measured gap by 0.2 eV on average.", "The remaining notes are on the crystal's structure and ground state.", "In r²SCAN+rVV10, a gap as narrow as this crystal's is often half the real one, or less."]}, "run_times": {"this_property": ["HSE06 single point with band energies, 2 runs (8 atoms, 75 k-points): 25 s (bands at 5 k-points) and 27 s (bands at 3 k-points) on 16 vCPUs (AMD EPYC).", "r²SCAN+rVV10 single point with independent-particle optics (8 atoms, 108 k-points, 100 bands, k·p interpolation between the k-points): 58 s on 4 vCPUs (Intel Xeon).", "r²SCAN+rVV10 single point with independent-particle optics (8 atoms, 108 k-points, 1 k-point for the optics, 16 empty bands): 18 s on 4 vCPUs (AMD EPYC).", "Together these used 19 vCPU-minutes."]}}